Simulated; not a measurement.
{"formula": "ScMnRuH6", "space_group": "F-43m", "property": "band gap", "method": {"name": "HSE06, without phonons or spin–orbit coupling", "program": "dft", "known_error": "In our tests HSE06 closed several narrow gaps, of up to 0.3 eV, and an optical one of 0.75 eV. A zero can also be false where the real crystal has a lower symmetry."}, "notes": ["The run keeps the crystal's symmetry, so it could miss a gap that needs orbitals or charges to order.", "The remaining notes are on the crystal's structure and ground state.", "r²SCAN can give a metal moments that are too large, or that the real one lacks, and can choose the wrong order."], "values": {"band_gap_eV": 0.0}, "structure": {"cell": {"a": 6.603}, "sites": [["Sc", "4a", 0, 0, 0], ["Mn", "4b", 0.5, 0.5, 0.5], ["Ru", "4c", 0.25, 0.25, 0.25], ["H", "24g", 0.506, 0.25, 0.25]], "relaxed_in": "r²SCAN", "starting_structure": "a calculated one, made by putting other elements into a structure from the Materials Project or the Crystallography Open Database and relaxing it with the learned potential PET-OMat"}, "ground_state": {"method": "r²SCAN", "program": "dft", "energy_above_hull_meV_per_atom": 0, "band_gap_eV": 0.0, "magnetic_order": "ferromagnetic"}, "notes_on_the_results": {"notes": ["It isn't counted as a half-metal in HSE06: the majority spin has a gap of 3.60 eV, but the Fermi level lies at or beyond its upper edge."]}, "run_times": {"this_property": ["HSE06 single point with band energies, 2 runs (9 atoms, 6×6×6 k-mesh, bands at 5 k-points, spin-polarised): 15 to 60 s each on 16 vCPUs.", "PBEsol+U single point, 2 runs (9 atoms, 3×3×3 k-mesh, spin-polarised): 4 to 5 s each on 4 vCPUs (Intel Xeon).", "PBEsol+U search for the lowest filling of the orbitals (9 atoms, 3×3×3 k-mesh, spin-polarised, light settings): 4 s on 4 vCPUs (Intel Xeon).", "Together these used 21 vCPU-minutes."]}}